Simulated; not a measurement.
{"material": "monolayer Bi₂Se₃ on Td-WTe₂", "family": "contacts to monolayer semiconductors", "design": {"channel": "Bi2Se3", "contact": "Td-WTe2", "face": null}, "system": "monolayer Bi₂Se₃ on Td-WTe₂", "channel": "Bi₂Se₃", "contact": "Td-WTe₂", "contact_structure": "Td, of 1T′ sheets", "contact_face": "(001)", "method": "One unstrained sheet on a slab of the contact, relaxed in r²SCAN+rVV10 by our DFT code, with 0.1 eV of Gaussian smearing, from a structure that the learned potential PET-MAD had chosen and relaxed. The Fermi level and the electrostatic potential are from r²SCAN+rVV10 single points in our DFT code. The work of separation is from r²SCAN+rVV10 single points on the whole and its two parts, in our DFT code. The free sheet's HSE06 band edges, from our DFT code, with spin–orbit shifts from HSE06 runs with and without the coupling in our DFT code, are placed by the electrostatic potential at the sheet's innermost atoms. The values are the cells' weighted mean. The check against measurements used spin–orbit shifts from r²SCAN+rVV10 in VASP, and wasn't repeated with the shifts that are used here.", "check_against_measurements": {"summary": "Against published spectra of 18 monolayers on clean conductors (such as those of Bruix et al.), hole barriers were 0.20 eV off (root mean square, and 0.64 at worst), and the change from one channel to another 0.13 eV off, while three monolayer transistors' electron barriers (Xing et al. and Liu et al.) were 0.16 to 0.63 eV under the calculated ones. The change from one contact to another is much less sure: in those spectra it was 0.23 eV off, no better than predicting no change (0.20), and in devices, mostly of thicker flakes that were calculated as one sheet, it was 0.34 eV off against 0.42, a gain that rests on one laboratory's series, with only 5 of 14 large calculated changes measured at half their size or more. One more measured contact gave no result, as its relaxation didn't settle. A later comparison, with one spectrum each of MoSSe, WSSe, PtTe₂, phosphorene, arsenene and PbI₂ (such as that of Sakano et al.), was worse: their hole barriers were 0.38 eV off (0.73 for phosphorene), and a change of channel 0.41 eV, against 0.73 for predicting none. Beyond those, only the dichalcogenides of Mo and W, PtSe₂, InSe and GaSe were compared. The other properties, the metallic compounds and most of the other contacts weren't.", "properties": {"electron barrier": {"bar": "missed, with an error of 0.23 eV in a change of contact in spectra, against 0.20 for predicting no change, though it met the bar in devices and, over all the spectra, for a change of channel", "least_change_taken_as_resolved": "0.45 eV"}, "hole barrier": {"bar": "missed, with an error of 0.23 eV in a change of contact in spectra, against 0.20 for predicting no change, though it met the bar in devices and, over all the spectra, for a change of channel", "least_change_taken_as_resolved": "0.45 eV"}}, "failed": {"a barrier's change between two contacts, against spectra": "an error in a change of 0.23 eV, against a bar of 0.40 and 0.20 for predicting no change, though it beat that against devices"}}, "limits": "This is an ideal, clean and static contact to an undoped sheet, unlike a metal that is evaporated straight onto one. The free sheet's edges are moved rigidly, which leaves out the contact's screening of the gap and the mixing of their states. Barriers read from transistors can be far lower. Only pure Fe, Co and Ni have spin, and no charge density wave is looked for, though a contact's free top layer can relax into one. The sheet can shift one thin slab's work function by up to about 0.3 eV.", "caution": "Some of these results are doubtful; see the notes after them.", "definitions": "The electron barrier is the sheet's conduction edge less the Fermi level, and the hole barrier the Fermi level less its valence edge. The spacing is between the two facing planes of atoms. The work of separation parts the two without letting either relax.", "free_sheet": {"structure": "quintuple layer", "lattice_A": [4.129, 4.129], "ionisation_energy_eV": 6.283, "electron_affinity_eV": 5.511}, "values": {"electron_barrier_eV": -0.58, "hole_barrier_eV": 1.351, "work_function_of_slab_underside_eV": 4.742, "vacuum_level_change_on_adding_sheet_eV": 0.199, "rigid_work_of_separation_J_per_m2": 0.268, "spacing_between_outer_planes_A": 3.214}, "cells": [{"contact_thickness": "2 layers", "contact_strains": [0.0222, -0.0132], "area_A2": 44.3, "weight": 1, "values": {"electron_barrier_eV": -0.58, "hole_barrier_eV": 1.351, "work_function_of_slab_underside_eV": 4.742, "vacuum_level_change_on_adding_sheet_eV": 0.199, "rigid_work_of_separation_J_per_m2": 0.268, "spacing_between_outer_planes_A": 3.214}, "largest_force_eV_per_A": 0.009, "structure_from_learned_potential": {"cell_A": [[0.0, 7.152, 0.0], [-6.194, -3.576, 0.0], [0.0, 0.0, 35.7]], "symbols": ["Bi", "Bi", "Se", "Se", "Se", "Bi", "Bi", "Se", "Se", "Se", "Bi", "Bi", "Se", "Se", "Se", "Te", "Te", "Te", "Te", "W", "W", "W", "W", "Te", "Te", "Te", "Te", "Te", "Te", "Te", "Te", "W", "W", "W", "W", "Te", "Te", "Te", "Te"], "positions_A": [[-8.609, 1.824, 27.147], [-6.534, 3.009, 23.268], [-8.604, 4.218, 25.184], [-8.577, 1.833, 21.677], [-6.539, 3.016, 28.7], [-4.478, 1.824, 27.148], [-2.408, 3.03, 23.26], [-4.467, 4.218, 25.186], [-4.476, 1.834, 21.686], [-2.412, 3.019, 28.697], [-6.544, 5.398, 27.147], [-4.457, 6.601, 23.249], [-6.532, 7.774, 25.181], [-6.534, 5.4, 21.726], [-4.473, 6.595, 28.698], [-0.016, -0.034, 18.561], [-0.107, 3.595, 18.453], [-3.175, 5.388, 17.838], [-3.103, 1.739, 17.949], [-0.673, 5.455, 16.511], [-0.612, 1.684, 16.567], [-4.621, 3.466, 16.344], [-4.678, 0.101, 16.301], [-2.189, 0.043, 14.936], [-2.13, 3.534, 15.025], [-5.28, 1.803, 14.297], [-5.182, -1.809, 14.42], [-1.91, 5.364, 11.156], [-1.91, 1.788, 11.156], [-5.042, 3.576, 10.538], [-5.042, 0.0, 10.538], [-1.301, 0.0, 9.186], [-1.301, 3.576, 9.186], [-3.502, -1.788, 8.968], [-3.502, 1.788, 8.968], [-5.955, 1.788, 7.604], [-5.955, -1.788, 7.604], [-2.898, 0.0, 7.0], [-2.898, 3.576, 7.0]]}, "structure_after_dft": {"cell_A": [[0.0, 7.152, 0.0], [-6.194, -3.576, 0.0], [0.0, 0.0, 35.7]], "symbols": ["Bi", "Bi", "Se", "Se", "Se", "Bi", "Bi", "Se", "Se", "Se", "Bi", "Bi", "Se", "Se", "Se", "Te", "Te", "Te", "Te", "W", "W", "W", "W", "Te", "Te", "Te", "Te", "Te", "Te", "Te", "Te", "W", "W", "W", "W", "Te", "Te", "Te", "Te"], "positions_A": [[-8.603, 1.818, 27.079], [-6.538, 2.996, 23.206], [-8.605, 4.203, 25.132], [-8.59, 1.821, 21.62], [-6.536, 3.008, 28.635], [-4.472, 1.82, 27.079], [-2.416, 3.02, 23.202], [-4.472, 4.208, 25.139], [-4.474, 1.822, 21.624], [-2.409, 3.01, 28.634], [-6.536, 5.392, 27.082], [-4.464, 6.596, 23.194], [-6.535, 7.768, 25.134], [-6.548, 5.386, 21.666], [-4.472, 6.585, 28.633], [-0.027, -0.002, 18.422], [-0.026, 3.59, 18.423], [-3.087, 5.37, 17.808], [-3.077, 1.795, 17.818], [-0.609, 5.369, 16.459], [-0.604, 1.795, 16.469], [-4.605, 3.577, 16.241], [-4.604, 0.01, 16.242], [-2.128, 0.009, 14.912], [-2.13, 3.579, 14.91], [-5.187, 1.793, 14.279], [-5.187, -1.782, 14.284], [-1.91, 5.364, 11.303], [-1.91, 1.788, 11.303], [-5.042, 3.576, 10.673], [-5.042, 0.0, 10.673], [-1.301, 0.0, 9.345], [-1.301, 3.576, 9.345], [-3.502, -1.788, 9.118], [-3.502, 1.788, 9.118], [-5.955, 1.788, 7.768], [-5.955, -1.788, 7.768], [-2.898, 0.0, 7.163], [-2.898, 3.576, 7.163]]}}], "notes_on_the_results": {"notes": ["in the slab's own method the sheet's conduction edge lies at −0.07 eV from the Fermi level, so with 0.1 eV of smearing electrons enter that band and hold the Fermi level there; the electron barrier uses HSE06's edge with its spin–orbit shift, which lies at −0.51 eV from that one", "a negative electron barrier means that there is none, and its size is overstated, by up to 0.51 eV, since in the slab's own method, which has no spin–orbit coupling, that band begins to fill so much later"]}, "run_times": ["starting structure from the learned potential PET-MAD (39 atoms): 43 s on 16 vCPUs (AMD EPYC).", "r²SCAN+rVV10 relaxation in our DFT code (39 atoms): 435 s on 16 vCPUs (Intel Xeon).", "r²SCAN+rVV10 single point in our DFT code (39 atoms): 148 s on 16 vCPUs (AMD EPYC).", "r²SCAN+rVV10 single points on the whole and its two parts in our DFT code (39 atoms): 93 s on 16 vCPUs (AMD EPYC).", "HSE06 run on the free sheet of Bi₂Se₃ for its spin–orbit shifts, without the coupling, started from r²SCAN, in our DFT code (5 atoms): 58 s on 16 vCPUs (Intel Xeon).", "HSE06 run on the free sheet of Bi₂Se₃ for its spin–orbit shifts, with the coupling, started from r²SCAN, in our DFT code (5 atoms): 725 s on 16 vCPUs (Intel Xeon)."]}